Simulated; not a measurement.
{"material": "amorphous SiO₂/largely crystalline HfO₂ with an oxide layer of 75% Ra and 25% Ta", "family": "dipole layers between amorphous silica and largely crystalline hafnia", "design": {"dopant": "Ra", "codopant": "Ta", "share": 25}, "added_cations_1e14_per_cm2": {"Ra": 5.44, "Ta": 1.81}, "method": "Learned potentials made this structure. NEP89 quenched the two films, and PET-MAD relaxed them, and then, with every mass set to 25 u, melted the middle of the stack at 5000 K, held it at 3200 K for 4.5 ps, cooled it to 1400 K in 9 ps and then to 100 K, and relaxed it. r²SCAN at 500 eV (PAW, Γ point, dipole correction) then relaxed it for up to 12 steps, towards 0.12 eV/Å. Atoms tagged 0 stayed where the potentials put them, and those tagged 2 moved as one body. The undoped stacks' and crystalline oxides' values were calculated beforehand in the DFT code, with the same PAW files. A threshold shift is the vacuum step of a blank, which is the same stack with a layer of HfO₂, less this stack's.", "check_against_measurements": "This method missed its check: for six elements, differences between mean shifts were 0.32 V off, where 0.25 was allowed and predicting no change gives 0.44. That supports a large change's direction, and not its size. The other quantities are unchecked. No measured shift was compared for Ra.", "limits": "There is no silicon channel, gate metal or fixed charge, and the layer was put at the interface by hand. The potentials have no explicit long-range electrostatics. PET-MAD's energies favour large dipoles more than r²SCAN's do, so it probably exaggerates differences between layers. The slab's free faces can set its gap. The melt's height is fixed by an assumed volume for each oxide, which the added thickness mostly repeats.", "note": "This is one small glass. Its step scatters from glass to glass by 0.6 to 1.2 V, depending on the layer, so only the mean of many is a prediction. A state's shares are as the DFT code divides it among the atoms, and another division would give other shares.", "zero_of_the_shifts": "The blank only adds HfO₂ to HfO₂, which should shift nothing, yet its vacuum step lies 0.26 ± 0.05 V from that of the stack with no layer, for an unknown cause. So the zero of these shifts is unsure by about that much, and those from the blank were mostly more negative than the measured ones.", "threshold_shift_of_all_cells_V": {"mean": -0.951, "standard_error": 0.089, "cells": 128, "mean_from_the_stack_with_no_layer": -0.686}, "r2SCAN": {"vacuum_step_hafnia_less_silica_eV": 0.877, "slab_gap_eV": 3.178, "highest_filled_state_shares": {"O": 0.95, "Si": 0.0, "Hf": 0.04, "Ta": 0.0, "Ra": 0.0}, "lowest_empty_state_shares": {"O": 0.67, "Si": 0.18, "Hf": 0.01, "Ta": 0.09, "Ra": 0.06}, "threshold_shift_V": -2.783, "largest_force_left_eV_per_angstrom": 0.081, "dopants": {"Ra": {"effective_coordination_number": 6.07, "oxygen_bond_angstrom": 2.786, "share_of_its_oxygens_on_Si": 0.18, "share_of_its_oxygens_on_Hf": 0.79}, "Ta": {"effective_coordination_number": 4.37, "oxygen_bond_angstrom": 1.899, "share_of_its_oxygens_on_Si": 0.33, "share_of_its_oxygens_on_Hf": 0.56}}, "Si_O_Si_bridges": 45, "oxygens_on_one_Si": 6, "O_O_bonds": 0}, "structure_from_the_learned_potentials": {"cell_angstrom": [10.5, 10.5, 30.0], "elements": "O O O O O Si O Si O O O O Si O Si O Si O Si O O O O Si O Si Si Si O Si O O O Si O Si Si O Si Si O O Si O O Si O Si O O O O O O O Si Si O O O O Si O O O O O O Si O O Si O Hf O O O O Hf Hf O O Hf O O Hf O O Hf O Hf O O O O O Hf O Hf O O O O O O O Hf O O O Hf Hf Hf O O Hf O Hf Hf O O O Hf Hf Hf O O O O O O Hf Hf Hf O O Hf O O O O O O Hf Ta O O O O O Ra O O Ta O O Ra Ra O Ra Ra O Ra", "tags": "0001011101010110011000000001011011100000001011011100110001011111101111011222212112112211212122221211222212212112211212122211112221121112111112121111111111111111111", "positions_angstrom": [[1.98, 3.914, 7.96], [7.871, 2.614, 8.078], [5.545, 5.747, 6.582], [2.9, 9.411, 10.411], [4.013, 0.08, 6.002], [10.044, 8.538, 12.727], [5.354, 6.469, 13.546], [9.686, 6.306, 11.745], [9.98, 6.447, 5.2], [7.081, 1.133, 12.152], [4.756, 4.007, 8.35], [5.593, 2.055, 10.11], [0.583, 4.335, 8.69], [5.173, 8.075, 10.415], [4.183, 9.021, 11.272], [0.914, 9.46, 8.94], [7.845, 2.907, 6.463], [1.643, 8.442, 16.644], [2.047, 10.431, 9.514], [8.814, 4.104, 5.942], [8.344, 1.584, 5.628], [6.611, 7.559, 8.259], [1.002, 4.284, 5.546], [5.262, 9.753, 6.618], [1.362, 9.98, 6.426], [8.335, 0.04, 6.15], [10.143, 5.045, 6.041], [10.262, 0.88, 11.233], [5.351, 8.254, 5.994], [0.347, 3.552, 13.005], [8.771, 7.33, 12.79], [2.798, 0.661, 8.254], [7.518, 5.019, 12.534], [6.189, 0.724, 10.942], [10.209, 4.974, 12.474], [9.176, 7.733, 5.839], [5.084, 4.227, 6.78], [10.095, 8.07, 7.135], [2.203, 3.553, 6.372], [0.196, 9.522, 7.491], [6.27, 3.27, 6.212], [4.989, 9.603, 8.205], [5.08, 3.59, 9.859], [9.394, 0.018, 7.405], [9.161, 1.04, 10.064], [2.45, 4.651, 11.309], [2.123, 1.965, 6.067], [3.766, 6.864, 13.365], [6.786, 10.026, 9.93], [2.99, 5.909, 12.247], [6.756, 10.362, 6.489], [8.835, 9.25, 5.221], [3.212, 6.997, 14.88], [4.845, 10.469, 11.617], [10.26, 2.956, 8.862], [2.582, 0.539, 6.654], [6.294, 7.138, 6.712], [1.292, 0.891, 10.622], [7.734, 7.048, 6.031], [0.112, 3.417, 14.546], [8.309, 3.382, 10.576], [7.616, 4.781, 10.945], [8.716, 5.944, 10.493], [0.306, 7.504, 11.672], [10.26, 2.15, 12.275], [10.331, 5.324, 7.643], [3.714, 3.853, 10.706], [1.241, 4.915, 10.168], [8.825, 2.459, 9.36], [6.145, 4.744, 10.325], [3.7, 4.014, 5.964], [5.994, 8.787, 9.181], [1.035, 1.259, 18.476], [1.73, 7.267, 23.272], [5.228, 0.584, 24.8], [10.48, 0.897, 22.973], [5.227, 3.391, 24.738], [9.131, 0.513, 16.05], [8.731, 2.017, 23.267], [0.129, 9.633, 15.998], [7.568, 8.283, 19.275], [1.728, 0.584, 24.795], [2.3, 0.36, 19.798], [9.203, 2.776, 18.218], [5.231, 8.644, 24.746], [5.231, 7.268, 23.276], [3.886, 9.672, 20.039], [1.606, 1.744, 21.018], [3.481, 9.933, 24.371], [4.076, 9.754, 16.513], [10.482, 9.935, 24.369], [8.898, 7.316, 21.108], [3.479, 0.898, 22.98], [8.73, 5.832, 24.797], [5.225, 5.83, 24.8], [6.984, 8.676, 22.795], [2.231, 2.021, 16.974], [10.48, 6.15, 22.978], [8.189, 1.123, 17.705], [5.31, 2.208, 21.207], [1.728, 5.831, 24.793], [3.479, 6.151, 22.977], [1.726, 3.391, 24.732], [6.979, 6.152, 22.984], [6.656, 1.98, 16.388], [3.473, 3.421, 22.782], [10.477, 4.68, 24.362], [3.363, 7.268, 18.44], [10.479, 8.671, 22.792], [8.391, 4.852, 20.579], [10.321, 5.718, 20.785], [3.476, 4.681, 24.364], [5.228, 2.017, 23.271], [8.638, 2.095, 21.098], [1.176, 9.227, 19.864], [6.981, 9.934, 24.376], [3.975, 1.929, 15.878], [1.728, 2.016, 23.264], [6.929, 3.159, 20.551], [1.733, 8.642, 24.741], [8.728, 3.393, 24.736], [10.475, 3.422, 22.779], [3.335, 7.809, 20.361], [7.266, 8.032, 17.209], [10.24, 2.227, 19.874], [6.569, 1.854, 18.92], [6.978, 3.425, 22.785], [6.98, 0.902, 22.986], [8.731, 8.643, 24.749], [0.079, 8.747, 14.2], [5.375, 7.37, 16.669], [6.978, 4.682, 24.368], [7.134, 6.384, 20.065], [5.188, 0.897, 17.215], [9.148, 0.166, 19.264], [8.734, 0.585, 24.797], [9.727, 8.625, 19.433], [3.615, 1.453, 18.462], [5.203, 7.204, 20.928], [2.144, 3.903, 17.204], [7.42, 6.152, 18.044], [3.488, 8.675, 22.79], [1.781, 6.689, 21.124], [8.731, 7.27, 23.277], [7.193, 6.323, 14.011], [7.716, 7.661, 15.194], [7.365, 4.951, 15.16], [5.885, 4.72, 19.78], [1.386, 0.68, 15.651], [6.668, 10.007, 17.492], [6.382, 10.158, 20.634], [9.398, 8.588, 17.374], [9.91, 9.996, 12.033], [3.504, 7.996, 16.641], [3.742, 8.366, 12.685], [10.39, 6.721, 19.1], [8.037, 2.232, 14.215], [3.284, 4.076, 20.329], [1.883, 3.586, 12.431], [10.349, 5.141, 16.956], [5.493, 4.561, 17.02], [0.53, 4.065, 19.911], [3.045, 0.983, 13.63]]}, "structure_after_r2SCAN": {"cell_angstrom": [10.5, 10.5, 30.0], "elements": "O O O O O Si O Si O O O O Si O Si O Si O Si O O O O Si O Si Si Si O Si O O O Si O Si Si O Si Si O O Si O O Si O Si O O O O O O O Si Si O O O O Si O O O O O O Si O O Si O Hf O O O O Hf Hf O O Hf O O Hf O O Hf O Hf O O O O O Hf O Hf O O O O O O O Hf O O O Hf Hf Hf O O Hf O Hf Hf O O O Hf Hf Hf O O O O O O Hf Hf Hf O O Hf O O O O O O Hf Ta O O O O O Ra O O Ta O O Ra Ra O Ra Ra O Ra", "tags": "0001011101010110011000000001011011100000001011011100110001011111101111011222212112112211212122221211222212212112211212122211112221121112111112121111111111111111111", "positions_angstrom": [[1.98, 3.914, 7.96], [7.871, 2.614, 8.078], [5.545, 5.747, 6.582], [2.948, 9.446, 10.36], [4.013, 0.08, 6.002], [9.844, 8.481, 12.642], [5.103, 6.342, 13.44], [9.536, 6.241, 11.719], [9.98, 6.447, 5.2], [7.152, 1.171, 12.015], [4.756, 4.007, 8.35], [5.48, 1.984, 10.073], [0.583, 4.335, 8.69], [5.157, 8.05, 10.406], [4.18, 9.008, 11.272], [0.914, 9.46, 8.94], [7.845, 2.907, 6.463], [1.214, 8.286, 16.502], [2.03, 10.448, 9.531], [8.814, 4.104, 5.942], [8.344, 1.584, 5.628], [6.611, 7.559, 8.259], [1.002, 4.284, 5.546], [5.262, 9.753, 6.618], [1.362, 9.98, 6.426], [8.335, 0.04, 6.15], [10.143, 5.045, 6.041], [10.185, 0.842, 11.217], [5.351, 8.254, 5.994], [0.23, 3.492, 12.984], [8.583, 7.281, 12.7], [2.798, 0.661, 8.254], [7.444, 4.918, 12.528], [6.162, 0.698, 10.923], [10.106, 4.905, 12.391], [9.176, 7.733, 5.839], [5.084, 4.227, 6.78], [10.095, 8.07, 7.135], [2.203, 3.553, 6.372], [0.196, 9.522, 7.491], [6.27, 3.27, 6.212], [4.989, 9.603, 8.205], [4.986, 3.527, 9.865], [9.394, 0.018, 7.405], [9.162, 1.006, 9.98], [2.341, 4.572, 11.289], [2.123, 1.965, 6.067], [3.544, 6.807, 13.274], [6.776, 10.003, 9.907], [2.829, 5.885, 12.122], [6.756, 10.362, 6.489], [8.835, 9.25, 5.221], [2.832, 6.91, 14.704], [4.888, 10.41, 11.675], [10.26, 2.956, 8.862], [2.582, 0.539, 6.654], [6.294, 7.138, 6.712], [1.249, 0.859, 10.649], [7.734, 7.048, 6.031], [-0.056, 3.394, 14.518], [8.258, 3.341, 10.544], [7.53, 4.706, 10.943], [8.581, 5.888, 10.446], [0.15, 7.44, 11.626], [10.146, 2.088, 12.263], [10.331, 5.324, 7.643], [3.597, 3.783, 10.653], [1.175, 4.899, 10.136], [8.827, 2.447, 9.354], [6.047, 4.659, 10.364], [3.7, 4.014, 5.964], [5.981, 8.771, 9.189], [0.441, 0.995, 18.269], [1.019, 6.96, 23.075], [4.516, 0.277, 24.603], [9.768, 0.591, 22.777], [4.515, 3.084, 24.541], [8.677, 0.339, 15.904], [8.02, 1.71, 23.07], [-0.301, 9.509, 15.948], [7.01, 8.039, 19.116], [1.016, 0.278, 24.598], [1.712, 0.153, 19.622], [8.607, 2.506, 18.068], [4.52, 8.338, 24.549], [4.52, 6.961, 23.08], [3.28, 9.458, 19.901], [0.916, 1.474, 20.846], [2.77, 9.626, 24.175], [3.592, 9.621, 16.333], [9.77, 9.628, 24.173], [8.226, 7.032, 20.951], [2.768, 0.592, 22.783], [8.019, 5.525, 24.6], [4.514, 5.524, 24.603], [6.273, 8.369, 22.598], [1.725, 1.893, 16.888], [9.768, 5.844, 22.781], [7.649, 0.838, 17.526], [4.624, 1.946, 20.999], [1.017, 5.524, 24.596], [2.768, 5.844, 22.78], [1.015, 3.085, 24.536], [6.268, 5.845, 22.788], [6.184, 1.707, 16.167], [2.762, 3.114, 22.586], [9.766, 4.374, 24.165], [2.919, 7.088, 18.275], [9.768, 8.365, 22.595], [7.71, 4.599, 20.414], [9.658, 5.448, 20.62], [2.764, 4.374, 24.167], [4.517, 1.71, 23.074], [7.933, 1.835, 20.907], [0.646, 8.96, 19.707], [6.27, 9.627, 24.179], [3.48, 1.843, 15.815], [1.017, 1.709, 23.067], [6.229, 2.906, 20.362], [1.022, 8.336, 24.544], [8.017, 3.086, 24.539], [9.763, 3.115, 22.582], [2.672, 7.626, 20.218], [6.787, 7.832, 17.079], [9.588, 1.943, 19.754], [5.939, 1.638, 18.687], [6.266, 3.118, 22.588], [6.269, 0.595, 22.789], [8.02, 8.337, 24.552], [-0.18, 8.714, 14.119], [4.934, 7.226, 16.407], [6.267, 4.375, 24.172], [6.48, 6.132, 19.885], [4.697, 0.767, 17.121], [8.59, -0.056, 19.162], [8.023, 0.278, 24.6], [9.153, 8.387, 19.34], [3.034, 1.237, 18.341], [4.529, 6.946, 20.763], [1.686, 3.758, 17.241], [6.822, 5.935, 17.877], [2.777, 8.368, 22.593], [1.094, 6.443, 20.938], [8.02, 6.964, 23.08], [6.925, 6.222, 13.956], [7.415, 7.604, 15.07], [7.018, 4.874, 15.125], [5.233, 4.477, 19.562], [0.926, 0.544, 15.533], [6.13, 9.784, 17.347], [5.794, 9.901, 20.442], [8.908, 8.452, 17.285], [9.805, 9.925, 11.911], [3.068, 7.848, 16.513], [3.62, 8.329, 12.624], [9.743, 6.493, 18.958], [7.833, 2.243, 14.2], [2.618, 3.887, 20.128], [1.766, 3.527, 12.409], [9.721, 4.824, 16.988], [4.878, 4.402, 16.85], [-0.153, 3.812, 19.735], [2.712, 0.534, 13.734]]}, "run_times": ["melt and quench of 2 cells with the learned potential PET-MAD, 64 runs (163 atoms): 2,093 to 5,482 s each on 4 vCPUs (AMD EPYC, Intel Xeon).", "r²SCAN relaxation, 128 runs (163 atoms): 359 to 2,235 s each on 16 vCPUs (AMD EPYC, Intel Xeon).", "HSE06 single point, 4 runs (163 atoms): 521 to 1,198 s each on 16 vCPUs (AMD EPYC, Intel Xeon)."]}